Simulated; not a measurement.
{"formula": "CaCrP2O7", "space_group": "P-1", "property": "lattice thermal conductivity", "of": {"temperature_K": 300}, "method": {"name": "the phonons' Boltzmann equation with three-phonon, four-phonon and isotope scattering but none by spins, and wave-like tunnelling between branches, on forces from r²SCAN+U", "program": "The DFT code, phono3py 4.13 and FourPhonon 1.3, with our own scripts for the force constants", "known_error": "In our test of r²SCAN near 300 K on 44 crystals that are bonded in three dimensions, it lay typically 13% above single crystals' measured values and 50% above polycrystals', and one in ten was off by a factor of 2. None of those was a metal or a magnet, or held hydrogen."}, "notes": ["The conductivity is a mean over directions, for the perfect lattice as it is at 0 K, whether or not that survives to this temperature.", "The force constants were fitted to the forces in 70 randomly displaced supercells, with Born charges found by perturbation theory with PBEsol+U, on the crystal as relaxed in that, with a U of 2.8 eV on Cr.", "The forces are those of the antiferromagnetic state that was calculated, at 0 K. Heat that the spins carry is left out, and so is their scattering of phonons. That scattering would lower the lattice's part, above all where the spins are disordered. In our test at 300 K, MnF₂, MnO and MnTe, and NiO and Fe₂O₃ with a U, came out at 0.7 to 1.4 times their measured conductivities, but Cr₂O₃ at 3.4 times.", "The strongest bonds set the cubic forces' share, which says little of a loosely held atom.", "The carriers' medians are weighted by the heat that each mode carries, and that of the free path needn't be the product of the other two. These medians follow whichever modes still carry the heat, so more scattering can raise them.", "The carriers' speed along a direction is only its part that way, and the figures that name no direction are of the mean.", "Branches are counted from the lowest at each wavevector.", "The phonons' mesh has 343 wavevectors, and a listed mode's share of the heat is that of all its equivalent wavevectors together. The modes nearest Γ also stand for the longer waves that the mesh misses, so their shares, and those of the lowest frequencies, depend on the mesh. The four-phonon rates are sampled at random, so the lifetime and share of a mode that is scattered mostly that way can be far off.", "Tunnelling between branches is in the conductivity, and is left out of the shares of the heat and of the medians.", "The grains' walls are taken to scatter every phonon. The values by axis within one grain have the bulk crystal's tunnelling.", "An element's sites are numbered in the order in which the structure lists them.", "The heat capacity and the diffusivity too are the vibrations' alone.", "Wavevectors q are in the reciprocal axes of the conventional cell.", "The remaining notes are on the crystal's structure and ground state.", "In our tests on oxides, the gap in r²SCAN with a U missed measured ones by 0.5 eV on average, and was about as often too wide as too narrow.", "r²SCAN+U can choose the wrong magnetic order, or give one to a crystal that really has none."], "values": {"conductivity_W_per_m_K": 2.3, "conductivity_by_axis_W_per_m_K": {"a": 2.3, "b": 3.1, "c": 1.6}, "principal_conductivities_W_per_m_K": [1.6, 2.3, 3.2], "isotopically_pure_conductivity_W_per_m_K": 2.4, "conductivity_in_100_nm_grains_W_per_m_K": 2.0, "conductivity_by_axis_within_one_100_nm_grain_W_per_m_K": {"a": 2.0, "b": 2.8, "c": 1.4}, "frequency_below_which_heat_is_carried_in_100_nm_grains_cm-1": {"50%": 91, "90%": 281}, "percent_of_heat_by_the_lowest_three_branches_in_100_nm_grains": 50, "lattice_thermal_diffusivity_mm2_per_s": 1.0, "isochoric_heat_capacity_MJ_per_m3_K": 2.3, "heat_carriers": {"median_free_path_nm": 6.0, "median_speed_km_per_s": 2.8, "median_lifetime_ps": 2.1, "percent_of_heat_capacity_that_carries_half_the_heat": 1.3}, "heat_carriers_along_the_best_direction": {"median_speed_km_per_s": 2.4, "median_lifetime_ps": 1.6, "percent_of_heat_capacity_that_carries_half_the_heat": 1.4}, "heat_carriers_along_the_worst_direction": {"median_speed_km_per_s": 1.8, "median_lifetime_ps": 2.6, "percent_of_heat_capacity_that_carries_half_the_heat": 0.61}, "frequency_below_which_heat_is_carried_cm-1": {"50%": 73, "90%": 252}, "percent_of_heat_by_frequency_cm-1": {"0 to 50": 35, "50 to 100": 26, "100 to 150": 14, "150 to 200": 9, "200 to 250": 5, "250 to 300": 3, "300 to 350": 2, "350 to 400": 1, "over 400": 4}, "percent_of_heat_by_branch": {"1": 24, "2": 23, "3": 10, "4": 4, "5": 3, "6": 2, "7 to 66": 33}, "modes_that_carry_the_most_heat": [{"branch": 1, "at": "q = (0, 1/7, 0)", "equivalent_wavevectors": 2, "frequency_cm-1": 23, "speed_km_per_s": 2.8, "lifetime_ps": 66, "percent_of_heat": 5.0}, {"branch": 1, "at": "q = (0, 0, 1/7)", "equivalent_wavevectors": 2, "frequency_cm-1": 20, "speed_km_per_s": 3.3, "lifetime_ps": 39, "percent_of_heat": 3.5}, {"branch": 2, "at": "q = (1/7, 0, 0)", "equivalent_wavevectors": 2, "frequency_cm-1": 31, "speed_km_per_s": 3.8, "lifetime_ps": 21, "percent_of_heat": 3.0}, {"branch": 2, "at": "q = (1/7, 0, −1/7)", "equivalent_wavevectors": 2, "frequency_cm-1": 31, "speed_km_per_s": 3.1, "lifetime_ps": 28, "percent_of_heat": 2.2}, {"branch": 1, "at": "q = (1/7, 0, 0)", "equivalent_wavevectors": 2, "frequency_cm-1": 26, "speed_km_per_s": 3.2, "lifetime_ps": 18, "percent_of_heat": 1.8}, {"branch": 1, "at": "q = (1/7, 1/7, 0)", "equivalent_wavevectors": 2, "frequency_cm-1": 29, "speed_km_per_s": 3.2, "lifetime_ps": 15, "percent_of_heat": 1.6}, {"branch": 2, "at": "q = (1/7, 0, 1/7)", "equivalent_wavevectors": 2, "frequency_cm-1": 42, "speed_km_per_s": 3.8, "lifetime_ps": 13, "percent_of_heat": 1.5}, {"branch": 2, "at": "q = (0, 0, 1/7)", "equivalent_wavevectors": 2, "frequency_cm-1": 22, "speed_km_per_s": 3.4, "lifetime_ps": 15, "percent_of_heat": 1.4}], "heat_capacity_weighted_anharmonic_linewidth_percent_of_frequency": 3.3, "cubic_forces_at_classical_thermal_displacements_percent_of_harmonic": 14, "four_phonon_percent_of_heat_carrying_phonons_scattering": 23, "tunnelling_percent_of_conductivity": 23}, "structure": {"cell": {"a": 6.239, "b": 6.467, "c": 7.058, "alpha": 82.7, "beta": 88.43, "gamma": 68.1}, "sites": [["Ca", "2i", 0.2152, 0.2637, 0.3829], ["Cr", "2i", 0.2309, 0.8855, 0.836], ["P", "2i", 0.2638, 0.7747, 0.3739], ["P", "2i", 0.3319, 0.3493, 0.8822], ["O", "2i", 0.103, 0.988, 0.2534], ["O", "2i", 0.1458, 0.6207, 0.4585], ["O", "2i", 0.1639, 0.5911, 0.8713], ["O", "2i", 0.2477, 0.1986, 0.7831], ["O", "2i", 0.3865, 0.8498, 0.5186], ["O", "2i", 0.4257, 0.2486, 0.0852], ["O", "2i", 0.4479, 0.6307, 0.2345]], "relaxed_in": "r²SCAN+U (U = 1 eV on Cr)", "starting_structure": "a measured one from the Crystallography Open Database"}, "ground_state": {"method": "r²SCAN+U", "program": "dft", "energy_above_hull_meV_per_atom": 15, "magnetic_order": "antiferromagnetic"}, "notes_on_the_results": {"notes": ["The direction of the lowest principal value lies 17° from c.", "The conductivity would be 30% higher without four-phonon scattering, and unchanged in the relaxation-time approximation.", "Our own correction for the longest sound waves, which phono3py's mesh samples poorly, gives 11% of the conductivity.", "Tunnelling isn't calculated again for the mean values without four-phonon scattering, with one isotope of each element and in grains, but is held at 0.54 W/(m K).", "By the fitted force constants, the lowest optical mode at Γ is 68 cm⁻¹, with 66% of its kinetic energy on O (25% on O7 and 21% on O1), 20% on Cr and 11% on Ca; and the lowest mode of the waves that double the cell, at q = (1/2, 1/2, 1/2), is 44 cm⁻¹, with 63% of its kinetic energy on O (21% on O1 and 15% on O7) and 27% on Ca.", "A separate calculation of its harmonic spectrum, by frozen waves, found no imaginary mode at its own wavevectors."]}, "run_times": {"this_property": ["Drawing of randomly displaced supercells: 5 s on 4 vCPUs (AMD EPYC).", "r²SCAN+U single point, 74 runs (spin-polarised): from 29 s (176 atoms, 1 k-point) to 4.0 min (220 atoms, 6 k-points) on 16 vCPUs (AMD EPYC), summing to 84 min.", "PBEsol+U single point, 3 runs (44 atoms, spin-polarised): from 14 s (24 k-points) to 39 s (96 k-points) on 16 vCPUs (AMD EPYC), summing to 76 s.", "PBEsol+U search for the lowest filling of the orbitals (44 atoms, 6 k-points, spin-polarised, light settings): 13 s on 4 vCPUs (AMD EPYC).", "PBEsol+U relaxation (44 atoms, 24 k-points, spin-polarised, 9 steps): 34 s on 16 vCPUs (AMD EPYC).", "PBEsol+U single point with band energies, 2 runs (44 atoms, 96 k-points, spin-polarised): 61 s (bands at 45 k-points) and 75 s (bands at 82 k-points) on 16 vCPUs (AMD EPYC).", "PBEsol+U DFPT permittivity and Born charges with their ground state (44 atoms, 32 k-points, 128-point k-mesh for the field's response in a reduced basis, spin-polarised): 14 min on 32 vCPUs (AMD EPYC).", "phono3py and FourPhonon, phonon Boltzmann transport with three-phonon scattering and randomly sampled four-phonon processes, after a fit of force constants to given forces (22 atoms, 343 three-phonon q-points): 16 min on 16 vCPUs (Intel Xeon).", "Together these used 35 vCPU-hours."]}}